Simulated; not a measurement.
{"formula": "SrLa4ON4", "space_group": "I4/m", "property": "relaxed structure and formation energy", "method": {"name": "r²SCAN", "program": "dft", "known_error": "On compounds other than oxides and halides in our tests, it missed measured formation enthalpies by 0.06 eV per atom and volumes by 1.6% on average. Its competing phases and elements may have used any of our builds. Put on one zero, their energies agreed within 0.13 meV per atom in nine of ten, but about one magnetic run in fifty ended in another state."}, "notes": ["The hull is built from a list of measured and predicted phases of these elements, in the same method. Most of those were relaxed by a learned potential and then loosely by DFT, which in a few left the potential's cell as it was.", "Our list of phases has no other structure of this formula, so none was compared."], "caution": "Some of these results are doubtful; see the notes after them.", "structure": {"cell": {"a": 8.378, "c": 5.26}, "sites": [["Sr", "2a", 0, 0, 0], ["La", "8h", 0.1967, 0.3998, 0], ["O", "2b", 0, 0, 0.5], ["N", "8h", 0.1035, 0.6848, 0]], "relaxed_in": "r²SCAN", "before_relaxation": {"source": "a calculated one, made by putting other elements into a structure from the Materials Project or the Crystallography Open Database and relaxing it with the learned potential PET-OMat", "space_group": "I4/m", "cell": {"a": 8.382, "c": 5.282}, "sites": [["Sr", "2a", 0, 0, 0], ["La", "8h", 0.1963, 0.4004, 0], ["O", "2b", 0, 0, 0.5], ["N", "8h", 0.1013, 0.6836, 0]]}}, "values": {"formation_energy_eV_per_atom": -1.799, "energy_above_hull_meV_per_atom": 20, "cohesive_energy_eV_per_atom": 5.75, "band_gap_eV": 0.82, "gap_is_direct": false, "least_direct_gap_eV": 0.85, "density_g_per_cm3": 6.43, "volume_Å3_per_atom": 18.46, "magnetic_order": "none", "dimensions_of_bonding": 3, "is_polar": false, "nearest_neighbours_Å": {"La–N": 2.51, "Sr–O": 2.63}, "neighbours": {"Sr": "2 O at 2.63 Å and 4 N at 2.78 Å [SrO₂N₄ octahedron]", "La": "5 N at 2.51 to 2.67 Å and 1 O at 2.68 Å [LaN₅O octahedron, angles 86 to 96°]", "O": "2 Sr at 2.63 Å and 4 La at 2.68 Å", "N": "5 La at 2.51 to 2.67 Å and 1 Sr at 2.78 Å"}, "shortest_distances_of_other_pairs_Å": {"La–La": 3.7, "Sr–La": 3.73}, "lowest_mixture_of_other_formulas": [{"formula": "LaN", "space_group": "I4mm", "share_of_atoms": 0.8, "formation_energy_eV_per_atom": -1.531, "structure_is_from": "our own calculations"}, {"formula": "SrO", "space_group": "Fm-3m", "share_of_atoms": 0.2, "formation_energy_eV_per_atom": -2.976, "structure_is_from": "the Materials Project"}], "energy_above_that_mixture_meV_per_atom": 20}, "notes_on_the_results": {"notes": ["A learned potential took the relaxation's first steps, and DFT finished it. Its relaxation looked for no distortion of lower symmetry, except any that an order of spins or orbitals brings. A separate calculation of its harmonic phonons, in the same method, gave an imaginary mode. That may mean that the crystal would distort at 0 K. These values are for the structure as given.", "Through its 2 O and 4 N, Sr shares edges with 12 La, and corners with 2 Sr (Sr–O–Sr 180°) and 4 La. Through its 1 O and 5 N, La shares edges with 3 Sr and 9 La, and corners with 1 Sr and 5 La (La–N/O–La 174 to 180°).", "The formation energy is relative to fcc Sr (ferromagnetic in r²SCAN, unlike the real metal; the moments lower that metal by about 8 meV per Sr atom), double hcp La, O₂ molecules and N₂ molecules.", "The LaN in the mixture lies 12 meV per atom below a measured form, which is in space group Fm-3m (COD 1537959).", "No moments survive from a start with parallel spins.", "The band gap is indirect, from a point near k = (0.67, 0, 0) to the zone-boundary point k = (0.5, 0.5, 0). The least direct gap lies at the zone-boundary point k = (0.5, 0.5, 0). Here k is in the reciprocal axes of the conventional cell.", "At its size, the gap in r²SCAN is typically 20 to 40% too narrow, by our tests, and can be under half the real one."]}, "run_times": {"relaxation_and_ground_state": ["The learned potential PET-MAD, first guess at the structure, which DFT may not use (10 atoms): 15 s on 4 vCPUs (AMD EPYC).", "r²SCAN single point, 2 runs (10 atoms): 10 s (48 k-points, spin-polarised) and 11 s (256 k-points) on 4 vCPUs (AMD EPYC).", "r²SCAN relaxation (10 atoms, 96 k-points, 6 steps): 17 s on 4 vCPUs (AMD EPYC).", "r²SCAN single point with band energies (10 atoms, 160 k-points, bands at 107 k-points): 11 s on 16 vCPUs (AMD EPYC).", "r²SCAN single point with band energies (10 atoms, 160 k-points, bands at 19 k-points): 12 s on 4 vCPUs (AMD EPYC).", "Together these used 7.3 vCPU-minutes."]}}